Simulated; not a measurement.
{"formula": "Ir6Ga3Sn2B2", "space_group": "P-62m", "property": "optical response and colour of a metal", "method": {"name": "r²SCAN", "program": "dft", "known_error": "In our tests on 21 metals, its reflectance near 633 nm missed the measured one by 4 percentage points in the median, but by 19 to 28 in copper, TiN and AuAl₂, and in an earlier test by 38 in VN."}, "notes": ["The spectrum is that of independent particles, without local fields or spin–orbit coupling. The free electrons' damping isn't calculated, but taken as 0.1 eV. The transitions between bands are smeared by 0.1 eV, and their lifetimes, which would smooth peaks and dips, are left out.", "A reflectance is a flat surface's at normal incidence, and the colour is that of its mirror reflection in daylight. They and ε are means over polarisations. The film is free-standing and has that mean ε, and the sunlight is AM1.5G. The sphere is far smaller than the wavelength, and a value for a range is a mean over photon energy.", "The lowest plasmon is taken as the first energy at which ε₁ rises through zero with an ε₂ under 2, or under 5 if that zero is sharp. The strongest peak of energy loss can lie far higher."], "structure": {"cell": {"a": 6.394, "c": 5.543}, "sites": [["Ir", "6i", 0.2629, 0, 0.2509], ["Ga", "3f", 0.599, 0, 0], ["Sn", "2d", "1/3", "2/3", 0.5], ["B", "1a", 0, 0, 0], ["B", "1b", 0, 0, 0.5]], "relaxed_in": "r²SCAN", "starting_structure": "a calculated one, made by putting other elements into a structure from the Materials Project or the Crystallography Open Database and relaxing it with the learned potential PET-OMat"}, "values": {"unscreened_plasma_energy_of_free_electrons_eV": 3.84, "least_unscreened_plasma_energy_over_polarisations_eV": 3.18, "polarisation_of_plasmon_and_onset": "along c", "lowest_plasmon_eV": 1.53, "interband_onset_eV": null, "width_of_clear_window_above_plasmon_eV": 0.0, "reflectance_percent": {"450 nm": 42, "550 nm": 47, "633 nm": 47, "650 nm": 47}, "permittivity_at_633_nm": {"ε1": -0.28, "ε2": 17}, "interband_ε2": {"0.5 eV": 35, "0.75 eV": 41, "1 eV": 37, "1.25 eV": 34, "1.5 eV": 19, "2 eV": 16, "3 eV": 10, "5 eV": 10}, "plasmonic_quality_−ε1/ε2_at_633_nm": 0.02, "colour_CIELAB": {"L*": 74, "a*": 0, "b*": 5, "C*": 5}, "sunlight_absorbed_by_an_opaque_piece_percent": 45, "daylight_through_a_10_nm_film_percent": 32, "width_of_hyperbolic_range_eV": 0.0, "absorption_of_a_small_sphere_in_water_um2_per_um3": {"400 to 700 nm": 14, "700 to 1350 nm": 8.1}, "mean_interband_ε2_from_800_to_2500_nm": 33}, "ground_state": {"method": "r²SCAN", "program": "dft", "energy_above_hull_meV_per_atom": 0, "magnetic_order": "none"}, "notes_on_the_results": {"notes": ["The free electrons' plasma energy is 3.84 eV (3.2 across c and 4.9 along c). The plasmon is given for light polarised along c, where the crystal conducts best. With the transitions between bands, the lowest plasmon lies at 1.53 eV, where that polarisation's ε₁ rises through zero and ε₂, with the free electrons' part, is 3.6. With such a loss a zero counts only if its width is under a fifth of its energy, and this one's width is 0.29 eV, which depends on the assumed damping. By axis, the lowest plasmons are: none under 8 eV (a zero at 0.43 eV is too damped) across c and 1.53 eV along c.", "For light polarised along c, the ε₂ of the transitions between bands is already over 1 at 0.3 eV, the lowest energy that is looked at, so no onset is given. It is over 1 at the plasmon, so no clear window, in which it would stay under 1, opens there.", "At 633 nm, by axis, ε is −3.4 + 23i across c and 6.0 + 4.9i along c. Depending on the polarisation, it reflects 59% across c and 25% along c, a contrast of 33 points by the unrounded values.", "Between 0.5 and 5 eV, a small sphere of it in water absorbs with its most prominent peak at 1.43 eV, where its cross-section for each volume is 17 μm² per μm³ and ε is −2.9 + 3.6i for the polarisation that absorbs most. By 5 eV that cross-section has risen further, to 39. The sphere's plasmon needs ε₁ near −3.5 and a small ε₂.", "From 1.54 eV to 2.82 eV, ε₁ is negative for one polarisation and positive for another, and that is the widest of several such stretches. But to count as hyperbolic it has to be larger in size than ε₂ in both, and no such range is 0.05 eV wide. Within that stretch it comes nearest at 2.16 eV, where ε is −4.7 + 18i across c and 7.6 + 5.5i along c."]}, "run_times": {"this_property": ["r²SCAN single point with independent-particle optics (13 atoms, 392 k-points, 179 bands, k·p interpolation between the k-points): 2.2 min on 4 vCPUs (AMD EPYC)."]}}